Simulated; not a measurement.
{"fragment": "MoNI3", "formula": "MoNI3", "face": "β-Mo₂N(001)", "about": "Part of a network of reactions for the thermal atomic layer deposition of Mo2N on itself. The slab was cut from the crystal at rev-vdW-DF2's lattice (a = 4.244, c = 7.987 Å), and is 10.3 Å thick, with its lowest 67% of atoms held and Mo and N outermost. In rev-vdW-DF2 it had the lowest surface energy of 12 endings with the film's own formula, of 8 low-index faces that aren't polar, each in its smallest cell. In rev-vdW-DF2's tests of this slab with Cl, CO and an adatom, a finer k-mesh than the energies' moved an energy of adsorption by up to 0.03 eV (1.3%), a wider cell (where the site was the same) by 0.01 eV (0.4%), and more held layers by 0.01 eV (0.6%), where the percentages are of those energies' mean size. In rev-vdW-DF2 3.5% of the bulk crystal's phonon modes are imaginary, down to 125i cm⁻¹, so it may distort, though this slab didn't. By that functional's static energies this ending would take up more N wherever the film is stable, so a lone fragment here binds to a face that would probably be partly covered. Vibrations are taken on a rigid slab, so by the reduced mass the stretch of a bond to one of its N, other than H's, can be a quarter or more too low. The film is taken to be this form of the crystal, though it may grow in another, or be amorphous.", "method": "Plane-wave PAW DFT. rev-vdW-DF2 made the structures and vibrations, from starts that learned potentials proposed, and r²SCAN+rVV10, optB88-vdW and RPBE are single points on those structures. optB88-vdW is close kin to rev-vdW-DF2, so their agreement shows little, and RPBE has no dispersion, so it binds large fragments too weakly. A star marks what is adsorbed. Each fragment is alone in its cell on a clean face, where a film that grows is crowded and rough. Energies are electronic, with no zero-point energy unless they say so. The slab is Mo72N36, with its lowest 72 atoms held, in a cell of 1.08 nm² by 25 Å, with a dipole correction. Its k-mesh is 2×2 shifted for structures and 3×3 shifted for energies, which are extrapolated from a Gaussian smearing of 0.2 eV. Each energy had a search for lower electronic states. rev-vdW-DF2's also tested for a magnet, and the other methods have spin only where it found one. Free molecules and solids were relaxed in rev-vdW-DF2 too, in cells and meshes of their own, and each method has one cutoff for them and the slab. Atoms count as bonded within 1.22 times the sum of their covalent radii plus 0.1 Å, and hollows of different stacking aren't told apart. Wavenumbers are with the slab held still, so by the reduced mass the stretch of a bond to one of its atoms is too low, by up to about half where that atom is much the lighter.", "search": "The learned potential PET-MAD relaxed 112 starts, which were made by docking it at random sites. It then tried 96 changes to the lowest. Another learned potential relaxed 144 more starts. DFT relaxed 5 of the proposed structures.", "known_errors": ["Against 9 binding energies of H, O and small molecules on Ru, Rh and Ir, derived from measurements, the mean absolute error was 0.33 eV (29% of the mean size) in rev-vdW-DF2, 0.49 (43%) in r²SCAN+rVV10, 0.33 (29%) in optB88-vdW and 0.29 (25%) in RPBE. In rev-vdW-DF2, all of them were too strong. RPBE's error is mostly that of NH₃ and two alkanes, which it binds too weakly or not at all. In rev-vdW-DF2, 7 differences between them of over 0.2 eV (0.61 on average) were 25% off, and 100% had the right sign. So rev-vdW-DF2 missed our pass mark (0.2 eV and 25%, with differences under 50% off and 85% right in sign). Trends between faces are barely tested. No measured case had a halogen, a precursor or a large ligand, or was on Mo or a compound.", "In all 26 whole reactions that were checked against tabulated enthalpies (of metal halides, carbonyls and RuO₄), all four methods put the way from the gaseous precursor to the film too far uphill, by a mean 1.6 to 1.9 eV a molecule (47% to 57% of the mean size). Their spread doesn't show this error, and how it's shared among the steps is unknown.", "A random 75 early fragments were searched again, about three times as hard and from another seed. In rev-vdW-DF2 that found a state over 0.1 eV lower (3% of a mean formation energy) in 6 of them, by at most 0.8 eV. The larger ones among them had had about 50 to 65 starts on PET-MAD, where later ones have 112."], "first_starts_that_became_something_else_on_PET-MAD": {"MoNI2* + I*": 56, "MoNI* + 2 I*": 11}, "formation_energy_eV": {"reaction": "Mo(solid) + 3 HI(g) + NH3(g) → MoNI3* + 3 H2(g)", "rev-vdW-DF2": -5.85, "r²SCAN+rVV10": -6.29, "optB88-vdW": -6.12, "RPBE": -3.54, "range": "2.75 eV, 50% of their mean size (0.44 eV without RPBE)", "signs": "agree"}, "in_rev-vdW-DF2": {"bonded": "Mo to 3 Mo; I to 2 Mo; I to 1 Mo; I to 4 Mo; N to 2 Mo", "bonds_to_the_slab_Å": {"Mo1–Mo(s)": [2.41, 2.89, 3.18], "I2–Mo(s)": [2.92, 3.15], "I3–Mo(s)": [2.88], "I4–Mo(s)": [2.99, 3.03, 3.06, 3.24], "N5–Mo(s)": [1.94, 2.29]}, "own_bonds_Å": {"Mo1–I2": 2.9, "Mo1–I3": 2.75, "Mo1–I4": 3.25, "Mo1–N5": 1.81}, "bader_charge_e": -1.47, "bader_charges_e": {"Mo1": 0.88, "I2": -0.41, "I3": -0.41, "I4": -0.43, "N5": -1.09}, "work_function_eV": {"clean": 4.15, "with_it": 4.22}, "d_band_centre_of_the_bonded_atoms_when_clean_eV": -0.3, "largest_move_of_a_slab_atom_Å": 0.34, "wavenumbers_cm-1": "37 42 48 51 58 68 89 96 113 139 174 208 310 393 769", "poses_and_their_eV_above_it_on_the_structures_mesh": [["Mo to 3 Mo; I to 2 Mo; I to 1 Mo; I to 4 Mo; N to 2 Mo", 0.0], ["Mo to 3 Mo; I to 2 Mo; I to 4 Mo; I to 1 Mo; N to 2 Mo", 0.0]], "structure_Å": "Mo1 0.00 0.00 1.84; I2 1.94 -2.09 2.36; I3 -1.64 2.08 2.59; I4 -2.39 -2.20 1.97; N5 1.29 1.09 1.18; Mo(s) -0.97 -0.75 -0.23; Mo(s) -0.98 2.22 -0.21; Mo(s) 1.97 -0.63 -0.17; Mo(s) 1.99 -3.71 -0.34; Mo(s) -4.02 -3.80 -0.32; Mo(s) -4.03 -0.89 -0.26; Mo(s) -1.12 -3.81 -0.27; Mo(s) 1.98 2.18 -0.26"}, "doubts": ["Some of these results are doubtful; see the notes after them."], "notes_on_the_results": {"doubts": ["It had the program's warning on its electronic state: density in vacuum.", "In DFT 3 of its 5 starts didn't stay whole, and the lowest of those became MoNI2* + I*, so this minimum may be a high and short-lived one, whose energy is no guide to how strongly the face binds it."]}, "run_times": ["a search for a fragment's poses with the learned potential PET-MAD (113 atoms): 807 s on 16 vCPUs (AMD EPYC).", "relaxations with a learned potential, and not DFT (113 atoms): 24 s on one shared H100.", "rev-vdW-DF2 relaxation of a slab, 6 runs (108 to 113 atoms): 56 to 590 s each on 16 vCPUs (AMD EPYC, Intel Xeon).", "rev-vdW-DF2 single point on a slab, with a search for lower electronic states, 3 runs (108 to 113 atoms): 35 to 473 s each on 16 vCPUs (AMD EPYC, Intel Xeon).", "r²SCAN+rVV10 single point on a slab, with a search for lower electronic states, 2 runs (108 to 113 atoms): 315 to 332 s each on 16 vCPUs (Intel Xeon).", "optB88-vdW single point on a slab, with a search for lower electronic states, 2 runs (108 to 113 atoms): 135 to 247 s each on 16 vCPUs (Intel Xeon).", "RPBE single point on a slab, with a search for lower electronic states, 2 runs (108 to 113 atoms): 100 to 180 s each on 16 vCPUs (AMD EPYC, Intel Xeon).", "rev-vdW-DF2 force constants of an adsorbate by finite differences in the DFT code (113 atoms): 3,555 s on 16 vCPUs (Intel Xeon)."]}